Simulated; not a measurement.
{"formula": "C5H5N5O5", "space_group": "C2/c", "property": "effective masses", "method": {"name": "r²SCAN+rVV10 without spin–orbit coupling or phonons, as the bare bands' conductivity masses, averaged over each edge's carriers at 300 K", "program": "The DFT code and BoltzTraP2 26.3.1"}, "notes": ["A carrier's mass is the harmonic mean over directions.", "The distance to the next band is the least at one k-point, among the states within 0.1 eV of the edge.", "Values are capped at 50 mₑ. A heavier mass is only rough, and the interpolation's noise can make it far too light.", "Coordinates of k are in the reciprocal axes of the conventional cell."], "caution": "Some of these results are doubtful; see the notes after them.", "values": {"electron_mass_mₑ": 3.3, "electron_masses_by_direction_mₑ": {"at 12° from a": 1.9, "at 12° from the normal to the ab plane": 3.8, "along b": 7.3}, "electron_density_of_states_mass_mₑ": 4.1, "effective_density_of_conduction_states_at_300_K_per_cm3": 2.1e+20, "conduction_bottom_at": "zone-boundary point k = (1, 0, 0)", "distance_to_the_next_conduction_band_eV": 0.35, "hole_mass_mₑ": 15, "hole_masses_by_direction_mₑ": {"along b": 7.1, "at 16° from the normal to the ab plane": 25, "at 16° from a": "over 50"}, "hole_density_of_states_mass_mₑ": 17, "effective_density_of_valence_states_at_300_K_per_cm3": 1.7e+21, "valence_top_at": "near k = (0.11, 0.56, 0.11)", "distance_to_the_next_valence_band_eV": 0.0}, "structure": {"cell": {"a": 14.058, "b": 7.253, "c": 7.407, "beta": 109.36}, "sites": [["C", "4e", 0, 0.1677, 0.25], ["C", "8f", 0.0726, 0.2633, 0.391], ["C", "8f", 0.0757, 0.4593, 0.3887], ["H", "4e", 0, 0.0186, 0.25], ["H", "8f", 0.1307, 0.2921, 0.9787], ["H", "8f", 0.2005, 0.4787, 0.1145], ["O", "4e", 0, 0.7289, 0.25], ["O", "8f", 0.136, 0.0068, 0.0429], ["O", "8f", 0.2105, 0.2476, 0.6635], ["N", "4e", 0, 0.5484, 0.25], ["N", "8f", 0.1418, 0.4291, 0.0059], ["N", "8f", 0.1435, 0.1619, 0.5399]], "relaxed_in": "r²SCAN+rVV10", "starting_structure": "a measured one from the Crystallography Open Database"}, "ground_state": {"method": "r²SCAN+rVV10", "program": "dft", "energy_above_hull_meV_per_atom": 517, "magnetic_order": "none"}, "notes_on_the_results": {"notes": ["Holes, whose edge lies at a point near k = (0.11, 0.56, 0.11): 7.12 mₑ along b, 25.4 at 16° from the normal to the ab plane and 59 at 16° from a, with a harmonic mean of 15.3. Their density-of-states mass, with all bands and valleys, is 16.9 mₑ. At the edge's own wavevector, the next band lies 0.09 eV lower. Among the states within 0.1 eV of the edge, that vertical distance falls to zero.", "HSE06 puts the valence top at zone-boundary point k = (0.5, 0.5, −0.5), so the holes' masses may differ from these.", "The remaining notes are on the crystal's structure and ground state.", "Its volume ends 6% smaller than in the measured structure from which it began. The calculation leaves out thermal and zero-point expansion.", "The crystal lies 517 meV per atom above another structure of this formula, a measured one (COD 4002212) in space group C2/c too, made of separate C₃H₃O₃N₃ molecules.", "In our tests on crystals of molecules, so narrow a gap in r²SCAN+rVV10 was typically 25 to 40% narrower than HSE06's, which may itself be too narrow."], "on_the_method": {"known_error": "We have no test on crystals of molecules or on bands as narrow as its electrons' and holes', whose masses depend strongly on the functional, and whose real carriers often hop as small polarons."}}, "run_times": {"this_property": ["r²SCAN+rVV10 single point with band energies, 7 runs (40 atoms, 30 k-points): from 9 s (bands at 19 k-points) to 60 s (bands at 320 k-points) on 16 vCPUs (Intel Xeon), summing to 3.5 min.", "BoltzTraP2, band interpolation and Boltzmann transport (40 atoms, 4 bands, 454 irreducible k-points): 14 s on 4 vCPUs (Intel Xeon).", "Together these used 57 vCPU-minutes."]}}